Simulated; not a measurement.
{"formula": "KUSi2O7", "space_group": "P4/mbm", "property": "electronic permittivity and Born charges", "method": {"name": "HSE06 perturbation theory, with the ions held, on the structure from r²SCAN+U (U = 1 eV on uranium), in its magnetic order", "program": "dft", "known_error": "In our tests of HSE06 on 15 magnetic insulators, beside four in which it gave no value or didn't finish, the electronic permittivity was typically 6% from the measured one, and no crystal's mean error was much over 10%, except in two compounds of Eu, whose values were 20 and 51% too high."}, "notes": ["The indices and the reflectance, at normal incidence, hold well below the gap and above the vibrations, and the polarisability is by Clausius and Mossotti's relation. A single permittivity is a mean over directions, and the single index and the reflectance follow from the mean electronic permittivity. The principal indices are listed lowest first, and the birefringence is their spread.", "Tensors have x along a and y in the plane of a and b, and a Born tensor is that of the atom at its site's listed position, with a row for each direction of the field. An element's sites are numbered in the structure's order.", "The structure's stability wasn't tested in HSE06.", "The values leave out spin–orbit coupling.", "The remaining notes are on the crystal's structure and ground state.", "The ground state's moments on uranium are the spins alone, without the orbital moments that spin–orbit coupling brings. The real moments on uranium, and their order, may be quite different, or they may vanish.", "In our tests on UO₂, CeO₂ and CeF₃, the gap in r²SCAN+U was about 1 to 3 eV too narrow (against the measured gaps in Chen and Kaltsoyannis, J. Phys. Chem. C 126, 11426, 2022; Lukens et al., Chemical Science, 2023; and Itoh et al., Journal of Luminescence, 2009).", "With spin–orbit coupling a gap in r²SCAN+U is usually too narrow, so it needn't be nearer the real one than the gap without.", "r²SCAN+U can choose the wrong magnetic order, or give one to a crystal that really has none."], "caution": "The crystal's structure or ground state is in some doubt; see the notes after the results.", "values": {"electronic_permittivity": 2.85, "refractive_index": 1.69, "principal_refractive_indices": [1.658, 1.658, 1.746], "birefringence": 0.089, "reflectance_below_the_gap": 0.065, "electronic_polarisability_Å3_per_formula_unit": 15.9, "electronic_permittivity_tensor": [[2.75, 0, 0], [0, 2.75, 0], [0, 0, 3.05]], "born_charges_e": [{"site": "K", "mean": 1.21, "tensor": [[1.18, -0.15, 0], [-0.15, 1.18, 0], [0, 0, 1.27]]}, {"site": "U", "mean": 6.25, "tensor": [[5.46, 0.18, 0], [-0.18, 5.46, 0], [0, 0, 7.82]]}, {"site": "Si", "mean": 3.7, "tensor": [[3.91, -0.26, 0.14], [-0.26, 3.91, 0.14], [0.14, 0.14, 3.27]]}, {"site": "O1", "mean": -2.79, "tensor": [[-0.77, -0.01, 0], [0.01, -0.77, 0], [0, 0, -6.82]]}, {"site": "O2", "mean": -2.59, "tensor": [[-0.65, -0.02, 0], [0.02, -0.65, 0], [0, 0, -6.46]]}, {"site": "O3", "mean": -1.95, "tensor": [[-2.3, 0.92, 0], [0.92, -2.3, 0], [0, 0, -1.24]]}, {"site": "O4", "mean": -1.84, "tensor": [[-1.22, 0.05, 0], [0.05, -1.22, 0], [0, 0, -3.08]]}, {"site": "O5", "mean": -2.09, "tensor": [[-1.47, -1.0, -0.07], [-0.83, -3.64, -0.27], [-0.07, -0.32, -1.17]]}]}, "structure": {"cell": {"a": 9.192, "c": 8.293}, "sites": [["K", "4g", 0.1801, 0.6801, 0], ["U", "4e", 0, 0, 0.2503], ["Si", "8k", 0.3804, 0.8804, 0.3054], ["O", "2a", 0, 0, 0], ["O", "2b", 0, 0, 0.5], ["O", "4f", 0, 0.5, 0.243], ["O", "4h", 0.3785, 0.8785, 0.5], ["O", "16l", 0.0728, 0.2249, 0.2319]], "relaxed_in": "r²SCAN+U (U = 1 eV on uranium)", "starting_structure": "a measured one from the Crystallography Open Database"}, "ground_state": {"method": "r²SCAN+U", "program": "dft", "energy_above_hull_meV_per_atom": 0, "magnetic_order": "antiferromagnetic"}, "notes_on_the_results": {"notes": ["The remaining notes are on the crystal's structure and ground state.", "The ground state's band edges weren't searched for again with spin–orbit coupling, so its gap with that may be too wide."]}, "run_times": {"this_property": ["HSE06 single point (44 atoms, 8 k-points, spin-polarised): 21 min on 16 vCPUs (Intel Xeon).", "HSE06 DFPT permittivity and Born charges with their ground state (44 atoms, 8 k-points, spin-polarised): 41 min on 32 vCPUs (Intel Xeon).", "Together these used 27 vCPU-hours."]}}